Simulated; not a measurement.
{"formula": "CaRhPt", "space_group": "Imma", "property": "electric field gradients and quadrupole couplings", "method": {"name": "r²SCAN", "program": "dft", "known_error": "These runs use's own PAW data, which differ from the ground state's."}, "notes": ["The gradients are for atoms at rest. Vzz is the tensor's principal value of largest size. A coupling is the size of eQVzz/h, for the isotope's tabulated quadrupole moment Q (Stone, IAEA, INDC(NDS)-0833, 2021).", "Spin–orbit coupling is left out, which can move the gradients at and beside Pt. In our tests it moved some heavy elements' by next to nothing, and Bi's in Bi₂Se₃ by over half.", "We haven't compared a gradient at Pt with measurement, so the known error doesn't cover it."], "caution": "Some of these results are doubtful; see the notes after them.", "values": {"sites": {"Ca": {"Vzz_1e21_V_per_m2": -0.22, "asymmetry": 0.0, "isotope": "43Ca", "quadrupole_coupling_size_MHz": 0.221, "highest_NQR_line_MHz": 0.047}, "Rh": {"Vzz_1e21_V_per_m2": -4.48, "asymmetry": 0.28}, "Pt": {"Vzz_1e21_V_per_m2": -22.7, "asymmetry": 0.11, "Vzz_axis": "at 33° to its shortest bond (to Pt)"}}}, "structure": {"cell": {"a": 5.317, "b": 5.362, "c": 7.598}, "sites": [["Ca", "4e", 0, 0.25, 0.6238], ["Rh", "4c", 0.25, 0.25, 0.25], ["Pt", "4a", 0, 0, 0]], "relaxed_in": "r²SCAN", "starting_structure": "a calculated one from the Alexandria database"}, "ground_state": {"method": "r²SCAN", "program": "dft", "energy_above_hull_meV_per_atom": 0, "magnetic_order": "none"}, "notes_on_the_results": {"notes": ["Among the atoms of Pt, Vzz lies along 2 different directions.", "By Löwdin's projections in the DFT code, Pt's d orbitals hold 8.98 electrons, and dxy + dx²−y² − (dxz + dyz)/2 − dz² is +0.21, with z along the axis of Vzz. These counts move charge from anions to cations, so they compare only between sites with like neighbours, and to about 0.03 electron. A positive imbalance makes Vzz more positive, but uneven p orbitals, which aren't counted, often outweigh it.", "The gradient at Pt is what is left of large parts that cancel.", "At Ca and Rh, a coarser mesh of k-points may change the gradient by up to a quarter, or by 0.04 × 10²¹ V/m² where it is small."]}, "run_times": {"this_property": ["r²SCAN single point with electric field gradients (6 atoms, 3,888 k-points): 4.2 min on 4 vCPUs (Intel Xeon).", "r²SCAN single point with electric field gradients on a coarser k-mesh as a check (6 atoms, 12×12×12 k-mesh): 33 s on 4 vCPUs (Intel Xeon).", "r²SCAN single point (6 atoms, 9×9×9 k-mesh): 19 s on 4 vCPUs (AMD EPYC).", "Together these used 20 vCPU-minutes."]}}